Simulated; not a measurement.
{"formula": "Zr8FeRh3", "space_group": "C222", "property": "orbital make-up of the electronic states", "method": {"name": "r²SCAN, with Löwdin's projections of the states", "program": "our DFT code", "known_error": "In our tests on 61 crystals, our DFT code and VASP agreed within 0.05 eV on a centre and 1 point on a share nine times in ten, but another choice of orbitals often changes a share by 10 to 60% of itself, and typically moves a centre by 0.1 eV, or by 0.3 for an early metal's d and 0.7 for a metal's p."}, "notes": ["Our DFT code projects the states on free atoms' orbitals, made orthogonal by Löwdin's method, and our own script averages over energy, so counts and shares are approximate.", "A shell's centre is the mean energy of the middle 80% of its filled states, over all its element's atoms, and its marks are the means around their 10% and 90% points. Its count includes its share of the bonds, so a formally empty shell has one too.", "Energies are from the Fermi level, and states are counted down to −12 eV, or −17 for Zr 4d. A shell may have gaps between its marks, so its centre is a mean and needn't be a level. Weight in a distant band can pull a mark far out, and the centre too.", "Densities of states are of both spins, and are converged to about 5%, except beside narrow peaks and in dips. Those at the Fermi level are averaged over about 0.1 eV, so beside a steep edge they take in its tail.", "The rest of the states lies in shells that aren't named, such as most elements' outer s, or in no orbital, as between the atoms. Most metals' empty p shells aren't projected on, so their neighbours' counts and shares take in part of that weight.", "The remaining notes are on the crystal's structure and ground state.", "r²SCAN puts the magnetic metals Cr, Fe and Co too low in energy beside many of their compounds, so one that has been made can seem unstable, most of all where that element is among its competing phases.", "r²SCAN can give a metal moments that are too large, or that the real one lacks, and can choose the wrong order."], "caution": "The crystal's structure or ground state is in some doubt; see the notes after the results.", "structure": {"cell": {"a": 5.547, "b": 9.161, "c": 9.299}, "sites": [["Zr", "4k", 0.25, 0.25, 0.0867], ["Zr", "4k", 0.25, 0.25, 0.4147], ["Zr", "8l", 0.249, 0.0826, 0.7507], ["Fe", "2a", 0, 0, 0], ["Rh", "2b", 0, 0.5, 0], ["Rh", "2c", 0.5, 0, 0.5], ["Rh", "2d", 0, 0, 0.5]], "relaxed_in": "r²SCAN", "starting_structure": "a calculated one, made by putting other elements into a structure from the Materials Project or the Crystallography Open Database and relaxing it with the learned potential PET-OMat"}, "values": {"filled_shells": {"Zr 4d": {"electrons_per_atom": 3.0, "centre_eV": -1.65, "lower_mark_eV": -3.8, "upper_mark_eV": -0.2}, "Fe 3d": {"electrons_per_atom": 6.7, "centre_eV": -2.52, "lower_mark_eV": -3.8, "upper_mark_eV": -0.7}, "Rh 4d": {"electrons_per_atom": 8.3, "centre_eV": -3.12, "lower_mark_eV": -4.2, "upper_mark_eV": -1.5}}, "states_at_the_fermi_level_per_eV_per_atom": 1.17, "mean_states_per_eV_per_atom_in_ranges_from_the_fermi_level": {"−1.5 to 0 eV": 1.05, "−0.3 to 0 eV": 1.32, "0 to 0.3 eV": 1.08, "0 to 1.5 eV": 1.01}, "shares_at_the_fermi_level_percent": {"Zr 4d": 71, "Rh 4d": 8, "Fe 3d": 7, "the rest": 14}, "states_at_the_fermi_level_per_eV_per_atom_of_its_element": {"Zr 4d": 1.25, "Fe 3d": 0.93, "Rh 4d": 0.39}}, "ground_state": {"method": "r²SCAN", "program": "our DFT code", "energy_above_hull_meV_per_atom": 37, "magnetic_order": "ferromagnetic", "kind_of_order_is_decided_in_this_method": false}, "notes_on_the_results": {"notes": ["Within 1.5 eV of the Fermi level the density of states, per eV and atom and averaged over about 0.1 eV, is highest (1.36) at −0.25 eV. Within 1.5 eV of the Fermi level it is lowest (0.69) at −1.15 eV.", "The remaining notes are on the crystal's structure and ground state.", "The magnetic order is undecided, since the lowest states are too close to rank with confidence."]}, "run_times": {"this_property": ["Our DFT code, r²SCAN single point with density of states (12 atoms, 256 k-points, 1,372-point k-mesh for the density of states, spin-polarised): 3.2 min on 16 vCPUs (AMD EPYC)."]}}